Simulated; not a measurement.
{"material": "amorphous SiO₂/largely crystalline HfO₂ with an oxide layer of 75% Sn and 25% Tm", "family": "dipole layers between amorphous silica and largely crystalline hafnia", "design": {"dopant": "Sn", "codopant": "Tm", "share": 25}, "added_cations_1e14_per_cm2": {"Sn": 5.44, "Tm": 1.81}, "method": "Learned potentials made this structure. NEP89 quenched the two films, and PET-MAD relaxed them, and then, with every mass set to 25 u, melted the middle of the stack at 5000 K, held it at 3200 K for 4.5 ps, cooled it to 1400 K in 9 ps and then to 100 K, and relaxed it. r²SCAN in our DFT code at 500 eV (PAW, Γ point, dipole correction) then relaxed it for up to 12 steps, towards 0.12 eV/Å. Atoms tagged 0 stayed where the potentials put them, and those tagged 2 moved as one body. The undoped stacks' and crystalline oxides' values were calculated beforehand in our DFT code, with the same PAW files. A threshold shift is the vacuum step of a blank, which is the same stack with a layer of HfO₂, less this stack's. The learned potential is poor for open 4f shells, so it melted Lu in place of Tm, and only the DFT relaxation tells the two apart. There Tm is trivalent, with its 4f electrons held in the core, so their levels are left out of the gap.", "check_against_measurements": "This method missed its check: for six elements, differences between mean shifts were 0.32 V off, where 0.25 was allowed and predicting no change gives 0.44. That supports a large change's direction, and not its size. The other quantities are unchecked. No measured shift was compared for Sn. No measured shift was compared for Tm.", "limits": "There is no silicon channel, gate metal or fixed charge, and the layer was put at the interface by hand. The potentials have no explicit long-range electrostatics. PET-MAD's energies favour large dipoles more than r²SCAN's do, so it probably exaggerates differences between layers. The slab's free faces can set its gap. The melt's height is fixed by an assumed volume for each oxide, which the added thickness mostly repeats.", "note": "This is one small glass. Its step scatters from glass to glass by 0.6 to 1.2 V, depending on the layer, so only the mean of many is a prediction. A state's shares are as our DFT code divides it among the atoms, and another division would give other shares.", "caution": "Some of these results are doubtful; see the notes after them.", "zero_of_the_shifts": "The blank only adds HfO₂ to HfO₂, which should shift nothing, yet its vacuum step lies 0.26 ± 0.05 V from that of the stack with no layer, for an unknown cause. So the zero of these shifts is unsure by about that much, and those from the blank were mostly more negative than the measured ones. This layer's mean shift is negative from the blank and positive from the stack with no layer, so the calculation doesn't show which way it moves a threshold.", "threshold_shift_of_all_cells_V": {"mean": -0.07, "standard_error": 0.075, "cells": 117, "mean_from_the_stack_with_no_layer": 0.19}, "r2SCAN": {"vacuum_step_hafnia_less_silica_eV": -0.582, "slab_gap_eV": 2.424, "highest_filled_state_shares": {"O": 0.96, "Si": 0.0, "Hf": 0.04, "Tm": 0.0, "Sn": 0.0}, "lowest_empty_state_shares": {"O": 0.59, "Si": 0.02, "Hf": 0.08, "Tm": 0.01, "Sn": 0.3}, "threshold_shift_V": -1.063, "largest_force_left_eV_per_angstrom": 0.102, "dopants": {"Sn": {"effective_coordination_number": 5.13, "oxygen_bond_angstrom": 2.033, "share_of_its_oxygens_on_Si": 0.2, "share_of_its_oxygens_on_Hf": 0.76}, "Tm": {"effective_coordination_number": 4.6, "oxygen_bond_angstrom": 2.221, "share_of_its_oxygens_on_Si": 0.64, "share_of_its_oxygens_on_Hf": 0.36}}, "Si_O_Si_bridges": 42, "oxygens_on_one_Si": 12, "O_O_bonds": 0}, "structure_from_the_learned_potentials": {"cell_angstrom": [10.5, 10.5, 29.0], "elements": "O O O O O O Si Si Si O O O Si O Si Si Si Si O O O O O Si O O O Si O O Si O O O Si O O O Si O O Si O O O O O Si Si O Si O O O O O Si O O Si O Si O Si Si Si O O Si O O O O Hf Hf O Hf Hf O O Hf O O O Hf O O O O O O O Hf O Hf O O O O O Hf Hf O O O Hf Hf Hf O Hf O Hf O O O Hf O Hf O O O O O Hf O O O O O Hf O O Hf O Hf O O O Hf O O Hf Hf O O Tm O O Sn Tm Sn Sn O Sn O O O Sn O O O O Sn O O O O", "tags": "11001100000011010001100001110101101101101100000100001011100001010101011112222112122221212122212121222122211211112112121221211112221211111111221211111111111111111111111", "positions_angstrom": [[8.062, 7.311, 14.059], [3.489, 5.59, 10.612], [2.245, 6.961, 5.859], [9.739, 0.756, 5.073], [2.431, 9.397, 11.767], [6.826, 10.445, 10.306], [4.377, 3.445, 6.641], [8.325, 4.834, 6.421], [2.793, 5.748, 6.788], [3.972, 4.904, 6.008], [1.731, 2.239, 8.711], [9.006, 8.667, 5.4], [5.091, 1.907, 13.713], [1.307, 7.082, 10.942], [6.05, 4.673, 8.649], [7.198, 0.379, 11.816], [5.438, 9.182, 6.477], [8.047, 7.608, 6.198], [8.058, 1.578, 6.844], [5.756, 2.377, 15.168], [4.08, 8.035, 10.222], [2.16, 9.079, 7.61], [0.265, 2.458, 6.649], [9.608, 6.411, 8.432], [4.755, 3.789, 8.201], [7.067, 4.068, 9.757], [10.456, 8.949, 12.285], [1.077, 8.664, 11.179], [3.973, 8.956, 5.802], [8.791, 3.959, 11.71], [6.451, 1.424, 6.721], [8.531, 1.272, 11.906], [1.174, 4.508, 10.182], [10.213, 9.863, 7.28], [7.962, 4.998, 10.772], [10.416, 2.239, 10.512], [1.187, 9.284, 5.202], [5.623, 6.127, 9.199], [10.088, 2.874, 14.781], [9.506, 5.06, 7.534], [9.007, 5.984, 9.94], [1.939, 5.589, 11.152], [5.422, 9.258, 8.12], [1.712, 4.614, 7.26], [3.032, 2.526, 6.527], [6.487, 8.022, 6.071], [5.645, 2.652, 6.009], [4.116, 6.605, 9.512], [9.346, 2.083, 5.983], [3.34, 6.514, 8.1], [2.411, 8.58, 6.074], [6.914, 4.845, 7.268], [4.981, 9.299, 12.418], [8.411, 7.38, 7.806], [0.638, 9.378, 9.786], [7.602, 9.52, 12.678], [1.388, 2.86, 10.184], [0.404, 7.352, 8.203], [8.251, 6.157, 5.484], [1.647, 2.975, 7.282], [6.047, 0.08, 5.918], [3.966, 9.331, 11.178], [5.942, 1.275, 8.254], [9.52, 2.528, 11.793], [10.173, 9.781, 5.659], [5.608, 10.497, 9.191], [8.738, 3.546, 5.5], [6.114, 1.215, 12.671], [0.667, 8.96, 8.224], [2.37, 2.487, 11.376], [4.292, 0.06, 10.147], [1.111, 4.5, 17.628], [5.69, 7.764, 15.83], [2.088, 4.356, 22.395], [9.085, 4.35, 22.401], [0.336, 0.214, 22.103], [0.342, 6.939, 23.496], [7.309, 10.044, 19.298], [5.564, 9.449, 20.184], [7.339, 5.465, 22.116], [6.105, 8.694, 13.962], [7.339, 0.216, 22.11], [5.591, 5.796, 23.927], [0.321, 2.936, 21.912], [3.838, 1.686, 23.496], [8.993, 4.08, 20.105], [2.086, 0.546, 23.913], [2.854, 0.731, 16.634], [5.585, 2.984, 23.88], [2.059, 9.195, 20.235], [2.096, 8.239, 23.859], [3.855, 8.188, 21.908], [0.333, 1.688, 23.495], [6.896, 4.726, 14.706], [3.846, 6.941, 23.496], [4.392, 8.564, 17.884], [9.092, 8.236, 23.873], [0.045, 6.318, 19.264], [2.092, 5.799, 23.919], [2.08, 2.986, 23.862], [5.592, 9.601, 22.392], [0.442, 4.046, 19.547], [9.088, 0.541, 23.921], [3.841, 0.216, 22.101], [5.596, 8.238, 23.871], [6.092, 7.176, 17.779], [3.847, 8.275, 19.805], [5.591, 4.35, 22.404], [4.247, 4.81, 14.872], [2.082, 2.623, 17.236], [4.759, 3.332, 12.858], [7.247, 3.228, 19.591], [5.583, 0.541, 23.919], [6.929, 2.917, 17.506], [0.106, 9.579, 15.113], [7.336, 1.687, 23.503], [5.189, 6.701, 19.56], [9.087, 9.6, 22.394], [0.548, 8.629, 17.873], [9.094, 5.794, 23.925], [3.846, 2.937, 21.915], [7.716, 8.34, 18.003], [3.843, 5.463, 22.111], [0.282, 8.256, 19.865], [10.458, 2.592, 13.168], [5.536, 4.152, 20.079], [8.879, 1.943, 15.255], [9.079, 2.984, 23.879], [7.334, 2.934, 21.918], [2.09, 9.605, 22.388], [9.142, 9.366, 20.149], [0.338, 5.462, 22.11], [9.336, 9.094, 16.864], [2.258, 4.412, 20.243], [7.292, 1.066, 16.186], [7.428, 1.378, 19.793], [8.625, 0.291, 17.598], [3.404, 8.928, 15.155], [3.907, 5.047, 19.164], [7.178, 5.589, 17.059], [0.336, 8.187, 21.91], [7.344, 6.941, 23.502], [5.675, 4.124, 16.394], [7.345, 8.185, 21.913], [0.965, 2.277, 18.761], [2.059, 10.485, 14.735], [1.128, 2.446, 15.334], [1.973, 6.603, 15.755], [5.626, 5.109, 13.191], [2.476, 3.268, 13.25], [3.851, 6.796, 15.351], [8.447, 5.809, 15.42], [3.859, 3.437, 17.714], [1.029, 6.55, 17.454], [9.706, 6.994, 16.404], [5.693, 10.441, 14.994], [6.045, 0.224, 17.614], [9.239, 8.945, 13.776], [6.909, 5.721, 11.79], [4.919, 6.953, 13.54], [3.554, 1.371, 13.895], [9.824, 4.434, 15.055], [4.483, 10.012, 16.571], [4.608, 5.749, 17.238], [7.999, 9.613, 15.307], [1.969, 5.183, 12.691], [2.652, 6.762, 18.922]]}, "structure_after_r2SCAN": {"cell_angstrom": [10.5, 10.5, 29.0], "elements": "O O O O O O Si Si Si O O O Si O Si Si Si Si O O O O O Si O O O Si O O Si O O O Si O O O Si O O Si O O O O O Si Si O Si O O O O O Si O O Si O Si O Si Si Si O O Si O O O O Hf Hf O Hf Hf O O Hf O O O Hf O O O O O O O Hf O Hf O O O O O Hf Hf O O O Hf Hf Hf O Hf O Hf O O O Hf O Hf O O O O O Hf O O O O O Hf O O Hf O Hf O O O Hf O O Hf Hf O O Tm O O Sn Tm Sn Sn O Sn O O O Sn O O O O Sn O O O O", "tags": "11001100000011010001100001110101101101101100000100001011100001010101011112222112122221212122212121222122211211112112121221211112221211111111221211111111111111111111111", "positions_angstrom": [[8.141, 7.103, 13.843], [3.528, 5.598, 10.632], [2.245, 6.961, 5.859], [9.739, 0.756, 5.073], [2.516, 9.4, 11.789], [6.903, 10.311, 10.2], [4.377, 3.445, 6.641], [8.325, 4.834, 6.421], [2.793, 5.748, 6.788], [3.972, 4.904, 6.008], [1.731, 2.239, 8.711], [9.006, 8.667, 5.4], [5.091, 1.785, 13.465], [1.344, 7.088, 10.952], [6.05, 4.673, 8.649], [7.275, 0.232, 11.714], [5.438, 9.182, 6.477], [8.047, 7.608, 6.198], [8.058, 1.578, 6.844], [5.759, 2.18, 14.93], [4.014, 8.055, 10.126], [2.16, 9.079, 7.61], [0.265, 2.458, 6.649], [9.608, 6.411, 8.432], [4.755, 3.789, 8.201], [7.081, 4.037, 9.718], [10.638, 9.054, 12.335], [1.158, 8.672, 11.16], [3.973, 8.956, 5.802], [8.737, 3.917, 11.7], [6.451, 1.424, 6.721], [8.562, 1.184, 11.777], [1.21, 4.54, 10.123], [10.213, 9.863, 7.28], [7.968, 4.973, 10.734], [10.347, 2.323, 10.374], [1.187, 9.284, 5.202], [5.634, 6.132, 9.19], [10.065, 2.687, 14.65], [9.506, 5.06, 7.534], [9.024, 5.972, 9.936], [1.962, 5.577, 11.139], [5.422, 9.258, 8.12], [1.712, 4.614, 7.26], [3.032, 2.526, 6.527], [6.487, 8.022, 6.071], [5.645, 2.652, 6.009], [4.125, 6.596, 9.499], [9.346, 2.083, 5.983], [3.34, 6.514, 8.1], [2.411, 8.58, 6.074], [6.914, 4.845, 7.268], [5.074, 9.144, 12.318], [8.411, 7.38, 7.806], [0.687, 9.387, 9.785], [7.684, 9.378, 12.558], [1.358, 2.886, 10.159], [0.404, 7.352, 8.203], [8.251, 6.157, 5.484], [1.647, 2.975, 7.282], [6.047, 0.08, 5.918], [4.036, 9.305, 11.133], [5.942, 1.275, 8.254], [9.483, 2.488, 11.697], [10.173, 9.781, 5.659], [5.642, 10.485, 9.173], [8.738, 3.546, 5.5], [6.147, 1.043, 12.516], [0.667, 8.96, 8.224], [2.281, 2.473, 11.375], [4.353, 0.077, 10.163], [1.186, 4.238, 17.388], [5.8, 7.423, 15.622], [2.105, 4.022, 22.14], [9.102, 4.016, 22.146], [0.353, -0.119, 21.848], [0.358, 6.606, 23.241], [7.323, 9.766, 19.121], [5.568, 9.136, 19.935], [7.356, 5.132, 21.861], [6.17, 8.465, 13.852], [7.356, -0.118, 21.855], [5.608, 5.462, 23.672], [0.338, 2.603, 21.657], [3.854, 1.353, 23.241], [9.011, 3.78, 19.864], [2.103, 0.213, 23.658], [2.831, 0.471, 16.306], [5.602, 2.65, 23.625], [2.073, 8.888, 19.994], [2.113, 7.906, 23.604], [3.872, 7.855, 21.652], [0.349, 1.354, 23.24], [6.835, 4.587, 14.513], [3.863, 6.608, 23.24], [4.387, 8.272, 17.615], [9.109, 7.903, 23.618], [0.035, 5.998, 19.002], [2.109, 5.466, 23.664], [2.097, 2.653, 23.607], [5.608, 9.268, 22.136], [0.453, 3.766, 19.291], [9.105, 0.208, 23.666], [3.858, -0.118, 21.846], [5.613, 7.904, 23.616], [6.131, 6.904, 17.595], [3.852, 7.979, 19.561], [5.608, 4.017, 22.148], [4.165, 4.551, 14.641], [2.1, 2.333, 17.003], [4.784, 3.18, 12.59], [7.259, 2.949, 19.383], [5.6, 0.208, 23.664], [6.925, 2.64, 17.276], [0.159, 9.383, 15.016], [7.352, 1.354, 23.248], [5.175, 6.396, 19.334], [9.104, 9.267, 22.139], [0.589, 8.352, 17.672], [9.111, 5.46, 23.67], [3.862, 2.604, 21.659], [7.715, 8.104, 17.795], [3.86, 5.13, 21.856], [0.308, 7.928, 19.637], [10.433, 2.506, 13.039], [5.531, 3.851, 19.826], [8.893, 1.694, 15.088], [9.096, 2.651, 23.624], [7.35, 2.601, 21.663], [2.106, 9.272, 22.132], [9.18, 9.06, 19.903], [0.355, 5.129, 21.855], [9.391, 8.885, 16.724], [2.268, 4.101, 19.998], [7.29, 0.833, 16.041], [7.434, 1.107, 19.555], [8.618, 0.063, 17.424], [3.504, 8.666, 14.926], [3.898, 4.749, 18.934], [7.202, 5.297, 16.909], [0.352, 7.853, 21.655], [7.361, 6.608, 23.247], [5.67, 3.852, 16.196], [7.362, 7.852, 21.658], [0.949, 1.993, 18.491], [2.138, 10.116, 14.285], [1.131, 2.338, 15.151], [1.988, 6.407, 15.531], [5.575, 4.96, 12.994], [2.469, 3.22, 13.286], [3.885, 6.557, 15.197], [8.405, 5.622, 15.249], [3.89, 3.164, 17.456], [1.031, 6.276, 17.212], [9.7, 6.783, 16.206], [5.745, 10.18, 14.883], [6.018, -0.008, 17.462], [9.279, 8.764, 13.681], [6.884, 5.702, 11.697], [4.872, 6.775, 13.369], [3.578, 1.214, 13.667], [9.757, 4.227, 14.975], [4.461, 9.809, 16.401], [4.615, 5.5, 16.995], [8.031, 9.355, 15.168], [1.948, 5.128, 12.658], [2.648, 6.47, 18.688]]}, "notes_on_the_results": {"known_limit": "Where our DFT code holds a lanthanide's 4f shell in the core, it uses pslibrary's PAW files with an added f projector. That projector was set by agreement with VASP, so a repeat in VASP isn't wholly independent. "}, "run_times": ["melt and quench of 2 cells with the learned potential PET-MAD, 64 runs (167 atoms): 2,134 to 5,450 s each on 4 vCPUs (AMD EPYC, Intel Xeon).", "r²SCAN relaxation in our DFT code, 127 runs (167 atoms): 148 to 1,973 s each on 16 vCPUs (AMD EPYC, Intel Xeon).", "HSE06 single point in our DFT code, 4 runs (167 atoms): 492 to 807 s each on 16 vCPUs (AMD EPYC)."]}